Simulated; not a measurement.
{"formula": "YNiRu2C", "space_group": "P4/mmm", "property": "plasma frequency and Fermi velocity", "method": {"name": "r²SCAN", "program": "The DFT code and BoltzTraP2 26.3.1", "known_error": "In our tests on 28 metals, its plasma frequencies missed the measured ones by 13% in the median and were mostly too high, most of all in the magnets Fe and FeSn, at 1.7 and 2.6 times the measured."}, "notes": ["BoltzTraP2 interpolated the bands from 273 irreducible k-points. The sums over the Fermi surface are at 300 K, without spin–orbit coupling. The plasma frequency is Drude's, unscreened. All electrons are taken to have one mean free path λ, which isn't calculated. Correlations that make electrons heavier are left out.", "These are the figures of the magnetic order that is given, and can change much with that order.", "The remaining notes are on the crystal's structure and ground state.", "r²SCAN can give a metal moments that are too large, or that the real one lacks, and can choose the wrong order."], "structure": {"cell": {"a": 4.153, "c": 3.929}, "sites": [["Y", "1a", 0, 0, 0], ["Ni", "1c", 0.5, 0.5, 0], ["Ru", "2e", 0, 0.5, 0.5], ["C", "1d", 0.5, 0.5, 0.5]], "relaxed_in": "r²SCAN", "starting_structure": "a calculated one from the Alexandria database"}, "values": {"plasma_frequency_eV": 3.5, "rms_fermi_velocity_1e5_m_per_s": 4.52, "resistivity_times_mean_free_path_1e-16_ohm_m2": 20.4, "lowest_plasma_frequency_eV": 2.41, "highest_plasma_frequency_eV": 3.94, "resistivity_times_mean_free_path_along_best_axis_1e-16_ohm_m2": 16.2, "resistivity_times_mean_free_path_along_worst_axis_1e-16_ohm_m2": 42.8, "spin_polarisation_of_current_percent": -35}, "ground_state": {"method": "r²SCAN", "program": "dft", "energy_above_hull_meV_per_atom": 72, "magnetic_order": "ferromagnetic"}, "notes_on_the_results": {"notes": ["The plasma frequency is 3.94 eV in the ab plane and 2.41 along c, with a root mean square of 3.50.", "The resistivity times λ is 16.2 × 10⁻¹⁶ Ω m² in the ab plane and 42.8 along c, with a harmonic mean of 20.4.", "The mean plasma frequency is 2.01 eV for the majority spin and 2.87 eV for the minority spin, which add in squares. In these sums the two spins have 0.07 and 0.24 states per eV and atom, with root-mean-square velocities of 5.55 and 4.19 × 10⁵ m/s. With one relaxation time, the current's spin polarisation is 35%, in favour of the minority spin."]}, "run_times": {"this_property": ["r²SCAN single point with band energies (5 atoms, 1,458 k-points, bands at 115 k-points, spin-polarised): 22 s on 4 vCPUs (AMD EPYC).", "r²SCAN single point with band energies, 2 runs (5 atoms, 1,458 k-points, spin-polarised): 11 s (bands at 273 k-points) and 13 s (bands at 320 k-points) on 16 vCPUs (AMD EPYC).", "BoltzTraP2, band interpolation and Boltzmann transport, 2 runs (5 atoms, 10 bands): 7 s (115 irreducible k-points) and 7 s (273 irreducible k-points) on 4 vCPUs (Intel Xeon).", "Together these used 8.8 vCPU-minutes."]}}